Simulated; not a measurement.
{"series": "Capture at the levels of Mg_C–N_C in diamond", "what_changes": "the charge", "about": "These values are gathered from the members' own records, and the series may have further members that aren't given here. A pair of members is compared in the methods that have both. The methods disagree on it if two put it in opposite orders, each by more than any stated margin, and it's otherwise too close to tell if one is within that margin. Signs are counted likewise. A percentage is null where the mean size is within the margin. Agreement between methods doesn't show that they're right.", "quantities": [{"quantity": "the level above the valence band, in eV", "methods_and_checks": ["DFT, in supercells of 120 to 224 sites, with the screened hybrid HSE06, r²SCAN with 1/ε∞ of exact exchange (DD-r²SCAN), the middle-range hybrid HISS and plain r²SCAN. Each has its own band edges and its own curves, along the line between the two charges' minima. A small v is a vacancy. HSE06's levels passed their lab check, missing 55 measured ones, mostly in Si, Ge and GaN, by 0.13 eV on average (10% of the gap), while HISS's and r²SCAN's failed it. HSE06's differences within a host missed by 0.14 eV, nearly their own mean size, its only three in oxides were about 0.4 eV too shallow, and no gate oxide or silicon nitride was checked."], "members": [{"member": "(+1/0)", "HSE06": 1.32, "DD-r²SCAN": 1.44, "HISS": 1.55, "r²SCAN": 0.9}, {"member": "(0/-1)", "HSE06": 2.12, "DD-r²SCAN": 2.26, "HISS": 2.42, "r²SCAN": 1.74}], "agreement": {"margin": 0.03, "all methods": {"on_each_member's_sign": {"agree": 2, "disagree": 0}, "on_each_pair's_order": {"agree": 1, "disagree": 0}}, "DD-r²SCAN against HSE06": {"on_each_member's_sign": {"agree": 2, "disagree": 0}, "on_each_pair's_order": {"agree": 1, "disagree": 0}, "mean_difference": 0.13, "mean_absolute_difference_as_percent_of_the_mean_size": 7.6, "mean_absolute_difference_in_changes_between_members_as_percent_of_their_mean_size": 2.5}, "HISS against HSE06": {"on_each_member's_sign": {"agree": 2, "disagree": 0}, "on_each_pair's_order": {"agree": 1, "disagree": 0}, "mean_difference": 0.265, "mean_absolute_difference_as_percent_of_the_mean_size": 15.4, "mean_absolute_difference_in_changes_between_members_as_percent_of_their_mean_size": 8.7}, "r²SCAN against HSE06": {"on_each_member's_sign": {"agree": 2, "disagree": 0}, "on_each_pair's_order": {"agree": 1, "disagree": 0}, "mean_difference": -0.4, "mean_absolute_difference_as_percent_of_the_mean_size": 23.3, "mean_absolute_difference_in_changes_between_members_as_percent_of_their_mean_size": 5.0}}}, {"quantity": "the mean of the two charges' relaxation energies, in eV", "methods_and_checks": ["DFT, in supercells of 120 to 224 sites, with the screened hybrid HSE06, r²SCAN with 1/ε∞ of exact exchange (DD-r²SCAN), the middle-range hybrid HISS and plain r²SCAN. Each has its own band edges and its own curves, along the line between the two charges' minima. A small v is a vacancy. These missed their lab check: 20 in HSE06, mostly in GaN, were too large by 0.17 eV on average (53% of their mean), as an offset and not a factor, though changes within a host were good to 28%."], "members": [{"member": "(+1/0)", "HSE06": 0.14, "DD-r²SCAN": 0.16, "HISS": 0.19}, {"member": "(0/-1)", "HSE06": 0.14, "DD-r²SCAN": 0.17, "HISS": 0.2, "r²SCAN": 0.06}], "agreement": {"margin": 0.03, "all methods": {"on_each_member's_sign": {"agree": 2, "disagree": 0}, "on_each_pair's_order": {"agree": 0, "disagree": 0, "too_close_to_tell": 1}}, "DD-r²SCAN against HSE06": {"on_each_member's_sign": {"agree": 2, "disagree": 0}, "on_each_pair's_order": {"agree": 0, "disagree": 0, "too_close_to_tell": 1}, "mean_difference": 0.025, "mean_absolute_difference_as_percent_of_the_mean_size": 17.9, "mean_absolute_difference_in_changes_between_members_as_percent_of_their_mean_size": null}, "HISS against HSE06": {"on_each_member's_sign": {"agree": 2, "disagree": 0}, "on_each_pair's_order": {"agree": 0, "disagree": 0, "too_close_to_tell": 1}, "mean_difference": 0.055, "mean_absolute_difference_as_percent_of_the_mean_size": 39.3, "mean_absolute_difference_in_changes_between_members_as_percent_of_their_mean_size": null}}}]}